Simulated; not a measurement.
{"formula": "LaSCl", "space_group": "P4/nmm", "property": "Bader charges", "method": {"name": "r²SCAN+rVV10, with Bader's analysis of the density", "program": "our DFT code", "known_error": "In our tests on over 100 crystals, our DFT code's and VASP's mean charges of an element differed by 0.01 e in the median, and by about 0.3 e at most, in perchlorates, where our DFT code's match a calculation with all the electrons."}, "notes": ["A Bader charge is not an oxidation state: in a salt it's usually smaller, and in an alloy it also counts how the atoms share the space.", "Our own script averages the atoms' charges, and gives any maximum of the density on a bond between two like atoms of a non-metal or metalloid to those atoms.", "The remaining notes are on the crystal's structure and ground state.", "The gap in r²SCAN+rVV10 is typically 20 to 30% too narrow, by our tests."], "structure": {"origin_choice": 2, "cell": {"a": 4.85, "c": 6.892}, "sites": [["La", "2c", 0.25, 0.25, 0.2163], ["S", "2a", 0.75, 0.25, 0], ["Cl", "2b", 0.75, 0.25, 0.5]], "relaxed_in": "r²SCAN+rVV10", "starting_structure": "a calculated one from the Materials Project"}, "values": {"mean_charges_e": {"La": 2.01, "S": -1.22, "Cl": -0.78}, "mean_basin_volumes_Å3": {"La": 21.1, "S": 29.7, "Cl": 29.8}}, "ground_state": {"method": "r²SCAN+rVV10", "program": "our DFT code", "energy_above_hull_meV_per_atom": 29, "magnetic_order": "none"}, "notes_on_the_results": {"notes": ["The remaining notes are on the crystal's structure and ground state.", "The crystal's relaxation began in space group Pbcm with 72 atoms in the primitive cell, and ended within 0.03 Å of the higher symmetry of space group P4/nmm.", "Another structure of this formula, one built by analogy with a form of DySCl, in space group P2_1/c, lies 18 meV per atom below the crystal."]}, "run_times": {"this_property": ["Our DFT code, r²SCAN+rVV10 single point with Bader charges (6 atoms, 256 k-points): 16 s on 4 vCPUs (Intel Xeon)."]}}